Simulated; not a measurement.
{"formula": "Ag2CrO4", "space_group": "Pnma", "property": "relaxed structure and ground state", "method": {"name": "PBEsol", "program": "dft", "in_general": "The crystal is relaxed with density functional theory in a plane-wave PAW code, using PBEsol, a GGA functional, with spin. DFT starts from a learned potential's guess (PET-MAD or PET-OMat) where that lies near the starting structure, and from the starting structure too where the guess goes far. A few collinear magnetic orders are tried wherever a moment survives, and the relaxation keeps the starting symmetry unless such an order lowers it. All this is at 0 K, for perfectly ordered crystals, without zero-point energy, spin–orbit coupling, a Hubbard U or long-range dispersion forces."}, "structure": {"cell": {"a": 9.916, "b": 6.873, "c": 5.483}, "sites": [["Ag", "4a", 0, 0, 0], ["Ag", "4c", 0.1351, 0.25, 0.5179], ["Cr", "4c", 0.3173, 0.25, 0.0309], ["O", "4c", 0.1512, 0.25, 0.0936], ["O", "4c", 0.3468, 0.25, 0.7344], ["O", "8d", 0.1131, 0.5534, 0.6552]], "relaxed_in": "PBEsol", "starting_structure": "a measured one from the Crystallography Open Database", "before_relaxation": {"space_group": "Pnma", "cell": {"a": 10.063, "b": 7.029, "c": 5.54}, "sites": [["Ag", "4a", 0, 0, 0], ["Ag", "4c", 0.134, 0.25, 0.4967], ["Cr", "4c", 0.3161, 0.25, 0.0161], ["O", "4c", 0.1506, 0.25, 0.0677], ["O", "4c", 0.3502, 0.25, 0.7211], ["O", "8d", 0.1155, 0.5647, 0.6417]]}}, "values": {"volume_Å3_per_atom": 13.35, "density_g_per_cm3": 5.9, "formation_energy_eV_per_atom": -1.064, "band_gap_eV": 1.13, "least_direct_gap_eV": 1.24, "magnetic_order": "none"}, "measured": ["Measured at an unlisted temperature: a = 10.063 Å, b = 7.029 Å and c = 5.540 Å (Hackert and Jacobson, Journal of Solid State Chemistry, 1971; COD 1509782). The relaxed volume is 4.6% smaller. In the measured cell, the relaxed fractional coordinates put every atom within 0.15 Å of its measured place."], "notes_on_the_results": {"notes": ["Relaxed Ag₂CrO₄: space group Pnma, 28 atoms in the primitive cell, 13.35 Å³ per atom, 5.90 g/cm³", "Neighbours: Ag1 has 6 O (2 at 2.23, 2 at 2.34 and 2 at 2.63 Å) [AgO₆ octahedron, uneven bonds]. Ag2 has 6 O (4 at 2.23 to 2.41 and 2 at 2.96 Å) [2 more O at 3.16 to 3.17 Å]. Cr has 4 O (1 at 1.65, 2 at 1.66 and 1 at 1.68 Å) [CrO₄ tetrahedron]. O1 has 1 Cr at 1.68 Å and 3 Ag (1 at 2.33 and 2 at 2.34 Å). O2 has 1 Cr at 1.65 Å and 3 Ag (1 at 2.41 and 2 at 2.63 Å). O3 has 1 Cr at 1.66 Å and 3 Ag (2 at 2.23 and 1 at 2.96 Å). The shortest Ag–Cr distance is 3.16 Å and Ag–Ag 3.43 Å.", "DFT ends in this structure both from the starting structure and from a learned potential's guess.", "Formation energy: −1.064 eV per atom, from fcc Ag (space group Fm-3m), bcc Cr (space group Im-3m) and O₂ molecules.", "Magnetism: no moments. No lower state came from starting with parallel or opposed spins.", "Band gap (PBEsol): 1.13 eV, indirect, from Γ to the zone-boundary point k = (0, 0.5, 0.5). The least direct gap is 1.24 eV, at a point near k = (0, 0, 0.28). Here k is in the reciprocal axes of the conventional cell."]}, "run_times": {"this_calculation": ["The learned potential PET-OMat, first guess at the structure, which DFT may not use (28 atoms): 11 s on 4 vCPUs (AMD EPYC).", "PBEsol single point, 5 runs (28 atoms): from 6 s (18 k-points, light settings) to 35 s (24 k-points, spin-polarised) on 4 vCPUs, summing to 1.7 min.", "PBEsol relaxation, 2 runs (28 atoms): 30 s (18 k-points, 5 steps) and 45 s (24 k-points, 7 steps) on 4 vCPUs (Intel Xeon).", "PBEsol single point with band energies (28 atoms, 36 k-points, bands at 55 k-points): 7 s on 16 vCPUs (AMD EPYC).", "PBEsol single point with band energies (28 atoms, 36 k-points, bands at 16 k-points): 30 s on 4 vCPUs (Intel Xeon).", "Together these used 16 vCPU-minutes."]}}